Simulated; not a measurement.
{"formula": "K2Zn2Te2S", "space_group": "C2/m", "property": "band gap", "method": {"name": "HSE06, without phonons or spin–orbit coupling, but for the values that name the coupling", "program": "dft", "known_error": "In our tests on 150 semiconductors to which it gave 1 to 4 eV, HSE06 missed the measured gap by 0.3 eV on average, and was up to about 1 eV too narrow in ionic ones."}, "notes": ["HSE06's band edges were sought on its k-mesh, at points where the ground state's bands lie at or near their edges, and where its own levels pointed to a narrower gap. So a place that symmetry doesn't fix is usually taken from those bands, and is only rough.", "The change that spin–orbit coupling makes to the gap is from HSE06 made self-consistent with it.", "In our tests on 16 gaps under 4 eV, HSE06 with the coupling was 0.2 eV narrower than measured on average, and it can be 1 eV narrower in an ionic crystal.", "Coordinates of k are in the reciprocal axes of the conventional cell."], "values": {"band_gap_eV": 2.45, "gap_type": "indirect", "valence_top_at": "Γ", "conduction_bottom_at": "near k = (1.13, 0, −0.2)", "least_direct_gap_eV": 2.67, "least_direct_gap_at": "near k = (0.78, 0, 0.22)", "band_gap_with_spin_orbit_eV": 2.29, "least_direct_gap_with_spin_orbit_eV": 2.57}, "structure": {"cell": {"a": 13.648, "b": 4.304, "c": 8.089, "beta": 121.46}, "sites": [["K", "4i", 0.4453, 0, 0.6892], ["Zn", "4i", 0.1846, 0, 0.0706], ["Te", "4i", 0.1908, 0, 0.7358], ["S", "2a", 0, 0, 0]], "relaxed_in": "r²SCAN+rVV10", "starting_structure": "a calculated one from the Alexandria database"}, "ground_state": {"method": "r²SCAN+rVV10", "program": "dft", "energy_above_hull_meV_per_atom": 39, "band_gap_eV": 1.92, "band_gap_with_spin_orbit_eV": 1.79, "magnetic_order": "none"}, "run_times": {"this_property": ["HSE06 single point with band energies, 2 runs (7 atoms): 17 s (24 k-points, bands at 3 k-points) and 21 s (54 k-points, bands at 7 k-points) on 16 vCPUs (Intel Xeon).", "HSE06+SOC single point with band energies (7 atoms, 24 k-points, bands at 3 k-points): 33 s on 16 vCPUs (AMD EPYC).", "Together these used 19 vCPU-minutes."]}}